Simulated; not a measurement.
{"title": "HF breaking the last Si–N back bond of (*N)SiF₃, with a second HF as the proton's relay, on amorphous Si₃N₄ with 4.3 NH₂ and 4.3 NH per nm² (after 2 HF), at site 2", "sort": "cleavage of the last back bond", "process": "chemical etching, by neutral molecules or atoms in a vacuum, with no ions, light or solvent", "equation": "(*N)SiF₃ + HF(g) + HF(g) → *NH + HF(g) + SiF₄(g)", "notation": "A star marks an atom that is bound to the rest of the solid, a dot a dangling bond, and (g) one molecule or atom in the gas.", "surface": "amorphous Si₃N₄ with 4.3 NH₂ and 4.3 NH per nm². On the reacting Si atom, F took the place of NH₂. The surface had already been through (*N)₂(*NH)SiF + HF(g) → (*N)₂SiF₂ + *NH₂. Then came (*N)₂SiF₂ + HF(g) → (*N)SiF₃ + *NH. Each earlier step gave the lowest such product that a search found, whatever its barrier. The values are those of this slab's site 2 alone, and a glass's other sites can differ widely, even with the same formula.", "molecules": ["HF, hydrogen fluoride"], "series": [{"series": "A molecule breaks one of a surface atom's bonds (the etchant: HF; the surface: amorphous Si₃N₄ with 4.3 NH₂ and 4.3 NH per nm²; the site: 2; the bond: to *N (a back bond); the atom's end groups: F₃; the atom's bonds to the solid: 1; the earlier steps: 2 × HF)", "what_changes": "the proton's relay", "here": "HF"}, {"series": "A molecule breaks one of a surface atom's bonds (the etchant: HF; the proton's relay: HF; the atom's end groups: F₃; the atom's bonds to the solid: 1; the earlier steps: 2 × HF; the kind of bond: one to the solid)", "what_changes": "the surface and its site", "here": "amorphous Si₃N₄ with 4.3 NH₂ and 4.3 NH per nm²; site 2; (*N)SiF₃; bond to *N (a back bond)"}, {"series": "A molecule breaks one of a surface atom's bonds (the etchant: HF; the proton's relay: HF; the surface: amorphous Si₃N₄ with 4.3 NH₂ and 4.3 NH per nm²; the site: 2; the atom's end groups at first: F; the kind of bond: one to the solid; the earlier steps' gas: HF)", "what_changes": "the number of earlier steps on that atom, and where an atom has unlike bonds the one that breaks", "here": "2, (*N)SiF₃, bond to *N (a back bond)"}], "method": {"slab": "The slab was cut from a glass that learned NEP potentials quenched from the melt, and that r²SCAN+rVV10 relaxed to zero stress. Its lower part is held, and the cut bonds there are capped with H. The learned PET-MAD-S 1.6 annealed both the glass and the slab's top, and r²SCAN+rVV10 then chose among several forms. For this record DFT relaxed all but the 39 held atoms of the slab's 107 (Si₃₁N₄₅H₂₈F₃), in a periodic cell of 10.73 by 10.87 Å at 87° (1.16 nm²) that is 27.5 Å high. The cell's sides and the held atoms' places were set beforehand, with our DFT code, another plane-wave PAW code.", "dft": "Plane-wave PAW DFT in VASP 6.6.1, with a cutoff of 500 eV, the Γ point alone, Gaussian smearing of 0.01 eV and a dipole correction. Each gas is one molecule in a box, at the same cutoff. The PAW datasets are VASP's F_GW_new, H_GW, N_GW_new and Si, whose projectors are applied in real space on slabs. Structures were converged on r²SCAN+rVV10's own forces, to 0.03 eV/Å unless a doubt says otherwise, by our optimiser, in which a learned potential only chooses the next point. Each energy is then a single point from a fresh start, with its total moment held at a whole number. Where a closed shell on a slab had orbitals that polarise easily, or a narrow gap, a start with opposed moments was tried too, and a triplet if that won, if the gap was narrow or, in r²SCAN+rVV10, if one atom had filled and empty levels close together. A molecule with a small gap was tried at other total moments. Other methods began from r²SCAN+rVV10's moments, and on a slab kept an open shell's total. The lowest state is given, and that search can miss a lower one. The values in HSE06-D3(BJ), rev-vdW-DF2 and RPBE are such single points on r²SCAN+rVV10's structures, and not those methods' own minima or saddles. RPBE has no dispersion term, so can put a state that dispersion binds, as it does a large adsorbed molecule, far too high. Short launches in RPBE start each run, seed its spins, and print the charges of r²SCAN+rVV10's orbitals, which they then hold still. Their energies and forces, of which VASP can warn, aren't used. HSE06's exact exchange is on VASP's coarser grid (PRECFOCK = Fast), which by an estimate puts about 1% of such cases off by 0.02 to 0.05 eV, or over 10% of a small value.", "search": "Paths were searched with the potential PET-MAD (PET-MAD-S 1.6, learned from r²SCAN without spin), with D3(BJ) added. From 1 choice of reacting atoms it relaxed 179 poses with the bonds half made, tried to climb from 26 of them to saddles, and drove the bonds from 16 other starts, and found 18 paths, repeats included. 2 of the lowest paths were then tried in DFT. The record gives one that runs downhill from the gas if there is one, and otherwise the lowest, preferring those without side reactions. Each saddle has a negative curvature in DFT, and was followed down on both sides. A lower path, or another reaction altogether, may exist. Any barrier between the gas and the path's start wasn't searched for in DFT. Beside those counts, a second search from 40 new starts, with another learned potential, offered DFT no further path. The lowest product was also sought by a second search, from new starts. Adsorbed forms were then sought again, by 347 relaxations on PET-MAD, this time also keeping those in which a proton passes to a base. Some began on the nearby NH₂ groups, which was only tried for hydrogen halides. DFT relaxed 7 of the new forms, which gave the adsorbed complex.", "zero_point_terms": "They are harmonic, from the vibrations of 11 atoms at and around the reacting bonds, with all the others held. DFT's are from central differences of 0.03 Å, which soften the turning of an X–H, so that a free H₂'s or HF's reads up to about 200i cm⁻¹. "}, "known_errors": ["Where 17 saddles from the same search were set against experiments, mostly for small molecules on silicon and metals, r²SCAN+rVV10's energy from the gas was off by 0.38 eV on average (70% of their mean size), and too low in 16. Against seven measured activation energies of eliminations from silanes, halodisilanes and germanes in the gas, r²SCAN+rVV10 with zero-point terms was off by 0.18 eV on average (8%), and missed our mark on the changes between like reactions (0.28 eV off, or about 100% of their mean size). On those molecules ωB97M-V (7%) and CCSD(T) (5%) met our marks. The highest step of one atom's removal didn't predict the measured activation energies of eight whole etches of Si and SiO₂, and missed our mark. Three of those, all by halogens or their atoms, had a stage for which no path to a stable product was found, and the other five were off by 0.8 eV on average (about 80%). These checks, and any counts of repeated searches, are from calculations in our DFT code, another code. The quickest 26 of 28 steps that were searched afresh in both codes had the same sort of outcome, though in one a search found only a part of the path. Their r²SCAN+rVV10 barriers and other energies differed by a mean 0.018 eV (under 2%), and by at most 0.05 eV but for two reaction energies (0.13 and 0.28 eV), whose searches probably found different products. The other 2 weren't compared.", "In a random 44 steps with a whole barrier, a harder search from another seed moved that by a mean 0.04 eV (3%), and lowered no highest saddle by over 0.05 eV, but in two it found only a barrier 0.3 or 0.5 eV (5 or 48%) higher. Of eight with a partial or stray path, it lowered one by 1.05 eV (75% of those barriers' mean). Of 11 with no barrier, it gave a saddle in one. ", "Energies are electronic ones, extrapolated to no smearing, with no zero-point, thermal or entropy terms and no spin–orbit coupling. They hold for this slab and coverage, and the slab's size wasn't varied for this case.", "A lower adsorbed form may still lie nearby. ", "A surface that earlier steps prepared may not be in its lowest form. "], "doubts": ["This is one patch of 1.2 nm² of one glass, whose sites differ from each other and from other patches'. Its top has tetrahedra that share an edge, which may be unusually reactive.", "Some of these results are doubtful; see the notes after them."], "reacting_bonds": {"mechanism_searched": "The reacting Si atom gains F, and the N atom from which it parts gains H. The proton goes by way of a second HF, which takes it and gives up one of its own.", "site_and_mechanism": "by a relay", "bonds_to_form": ["Si62–F108", "F110–H109", "N56–H111"], "bonds_to_break": ["F108–H109", "F110–H111", "Si62–N56"]}, "outcome": "One saddle was found on the path. The step's largest rise is from the adsorbed complex to the products apart.", "values": [{"quantity": "barrier, for a later part of the step", "definition": "The energy of the saddle less that of the adsorbed complex. The path itself starts 0.94 eV above the latter, and no barrier between those two was calculated.", "eV": {"r²SCAN+rVV10": 1.05, "HSE06-D3(BJ)": 1.17, "rev-vdW-DF2": 1.08, "RPBE": 1.03}, "agreement": "The slab's 3 methods with dispersion span 0.12 eV, or 11% of r²SCAN+rVV10's value.", "zero_point_term_to_add_eV": {"r²SCAN+rVV10": -0.02}}, {"quantity": "saddle's energy from the gas, for a later part of the step", "definition": "The energy of the saddle less that of the reactants apart. It's negative where the saddle lies below the gas's level.", "eV": {"r²SCAN+rVV10": -0.73, "HSE06-D3(BJ)": -0.48, "rev-vdW-DF2": -0.65, "RPBE": 0.03}, "agreement": "The slab's 3 methods with dispersion agree on the sign, and span 0.25 eV, or 34% of r²SCAN+rVV10's value.", "zero_point_term_to_add_eV": {"r²SCAN+rVV10": 0.14}}, {"quantity": "reverse barrier, for a part of the step", "definition": "The energy of the saddle less that of the path's end.", "eV": {"HSE06-D3(BJ)": 0.6, "rev-vdW-DF2": 0.52, "RPBE": 0.59}, "zero_point_term_to_add_eV": {"r²SCAN+rVV10": -0.05}}, {"quantity": "largest rise", "definition": "Each method's own largest rise from one state to a later one, between the reactants and the products, among the states that it calculated. In r²SCAN+rVV10 it's from the adsorbed complex to the products apart. In r²SCAN+rVV10 its surface after the step lies 0.31 eV above the lowest product found, so a better way to the gas may need up to that much less.", "eV": {"r²SCAN+rVV10": 1.31, "HSE06-D3(BJ)": 1.28, "rev-vdW-DF2": 1.24, "RPBE": 1.03}, "agreement": "The slab's 3 methods with dispersion span 0.07 eV, or 5% of r²SCAN+rVV10's value.", "zero_point_term_to_add_eV": {"r²SCAN+rVV10": -0.08}}, {"quantity": "adsorption energy", "definition": "The energy of the adsorbed complex less that of the reactants apart. It's negative where the gas binds, and includes a proton's move to a base. Only places near the reacting sites were searched.", "eV": {"r²SCAN+rVV10": -1.78, "HSE06-D3(BJ)": -1.65, "rev-vdW-DF2": -1.73, "RPBE": -1.0}, "agreement": "The slab's 3 methods with dispersion agree on the sign, and span 0.13 eV, or 7% of r²SCAN+rVV10's value. RPBE, without dispersion, has the same sign as r²SCAN+rVV10.", "zero_point_term_to_add_eV": {"r²SCAN+rVV10": 0.16}}, {"quantity": "reaction energy", "definition": "The energy of the products apart less that of the reactants apart. It's negative where the step releases energy. The surface after was relaxed from this path's end, and may not be in its lowest form.", "eV": {"r²SCAN+rVV10": -0.47, "HSE06-D3(BJ)": -0.37, "rev-vdW-DF2": -0.49, "RPBE": -1.15}, "agreement": "The slab's 3 methods with dispersion agree on the sign, and span 0.12 eV, or 26% of r²SCAN+rVV10's value. RPBE, without dispersion, has the same sign as r²SCAN+rVV10.", "zero_point_term_to_add_eV": {"r²SCAN+rVV10": 0.08}}, {"quantity": "reaction energy to the lowest product found", "definition": "The same equation's energy, to the lowest product of a separate search over sites and conformers, which a learned potential proposed and DFT relaxed. No path to that product was calculated. This case's series take this value. Its route or site: by a relay. In it N56 is bonded to H111, Si60 and Si51; H111 is bonded to N56.", "eV": {"r²SCAN+rVV10": -0.77, "HSE06-D3(BJ)": -0.67, "rev-vdW-DF2": -0.8, "RPBE": -1.4}, "agreement": "The slab's 3 methods with dispersion agree on the sign, and span 0.13 eV, or 17% of r²SCAN+rVV10's value. RPBE, without dispersion, has the same sign as r²SCAN+rVV10."}, {"quantity": "reaction energy before anything leaves"}, {"quantity": "desorption energy of what leaves"}], "notes": ["In the adsorbed complex a proton is already shared or has passed to a base, and no other bond has changed. That is the lowest state found before the highest saddle.", "The path was built on another form of the surface, to which the potential relaxed it. In DFT that lies 0.07 eV below the prepared one, whose place it takes as the reference.", "No rate is given, since the barrier or the vibrations that were calculated don't support one."], "states": {"about": "All of these are r²SCAN+rVV10's, unless a key names another method. An atom's number is its place in the cell, and a bonded neighbour is any atom within about 1.3 times the sum of the covalent radii, which at a saddle can be a mere contact. Energies count from the surface before the step, with any arriving gas far away. An imaginary wavenumber is from DFT's curvature along a direction that the optimiser's model gave, so its size is roughly a lower limit. Stiff vibrations are the harmonic ones above 1300 cm⁻¹, of the atoms around the reacting bonds alone. A slab's gap and edges are those of the whole thin slab at its k-points, surface states and underside included, so they aren't the material's own. Where a molecule has no bound empty level, its LUMO is a state of its box. The dipole is the whole cell's, and is positive where its positive end is on top. Bader's charges are from VASP's smooth valence density, in basins that critic2 found, and in tests lay up to 0.23 e from those of our DFT code (about 6% of Si's, and 10% of H's). ", "in_order": [{"state": "the surface before the step", "is": "a minimum", "lengths_Å": {"Si62–N56": 1.68}, "bonded_neighbours_Å": {"N56": "Si62 1.68, Si60 1.71, Si51 1.74", "Si62": "F104 1.57, F103 1.58, F106 1.59, N56 1.68"}, "bader_charges_e": {"N56": -2.32, "Si62": 3.23}, "gap_eV": {"r²SCAN+rVV10": 4.15, "HSE06-D3(BJ)": 4.88}, "band_edges_from_the_vacuum_eV": {"r²SCAN+rVV10": {"highest_filled": -5.09, "lowest_empty": -0.94}, "HSE06-D3(BJ)": {"highest_filled": -5.74, "lowest_empty": -0.86}}, "dipole_e_Å": 0.11}, {"state": "the first arriving gas", "is": "a molecule of HF", "lengths_Å": {"F108–H109": 0.92}, "stiff_vibrations_per_cm": [4055], "bonded_neighbours_Å": {"F108": "H109 0.92", "H109": "F108 0.92"}, "bader_charges_e": {"F108": -0.77, "H109": 0.77}, "homo_lumo_gap_eV": {"r²SCAN+rVV10": 9.72, "HSE06-D3(BJ)": 10.73}}, {"state": "the second arriving gas", "is": "a molecule of HF", "lengths_Å": {"F110–H111": 0.92}, "stiff_vibrations_per_cm": [4055], "bonded_neighbours_Å": {"F110": "H111 0.92", "H111": "F110 0.92"}, "bader_charges_e": {"F110": -0.77, "H111": 0.77}, "homo_lumo_gap_eV": {"r²SCAN+rVV10": 9.72, "HSE06-D3(BJ)": 10.73}}, {"state": "the adsorbed complex", "is": "a minimum off the path, the lowest that was found before the step's heavy atoms react, which may lie at another site", "energy_eV": -1.78, "lengths_Å": {"F108–H109": 1.03, "F110–H111": 1.51, "H111–N72": 1.07, "F108–H98": 1.82}, "stiff_vibrations_per_cm": [1322, 2128, 2534], "bonded_neighbours_Å": {"N72": "H90 1.02, H111 1.07, Si69 1.82, Si59 1.85", "H98": "N97 1.02", "F108": "H109 1.03", "H109": "F108 1.03", "F110": "none", "H111": "N72 1.07"}, "bader_charges_e": {"N72": -1.86, "H98": 0.52, "H109": 0.76, "F110": -0.81, "H111": 0.6, "sum over the atoms from the gas": -0.28}, "gap_eV": {"r²SCAN+rVV10": 4.28, "HSE06-D3(BJ)": 5.06}, "dipole_e_Å": -0.43, "other_bonds_since_the_reactants": "N72–H111 formed"}, {"state": "the path's start", "is": "a minimum", "energy_eV": -0.84, "lengths_Å": {"Si62–F108": 4.46, "F110–H109": 1.45, "N56–H111": 1.04, "F108–H109": 0.97, "F110–H111": 1.64, "Si62–N56": 3.67}, "other_bonds_since_the_reactants": "Si62–N70 formed"}, {"state": "the saddle", "is": "a saddle", "energy_eV": -0.73, "lengths_Å": {"Si62–F108": 2.49, "F110–H109": 1.22, "N56–H111": 1.02, "F108–H109": 1.08, "F110–H111": 1.72, "Si62–N56": 3.83}, "angles_deg": {"H109–F108–Si62": 125, "N56–Si62–F108": 48, "F108–H109–F110": 168, "H111–F110–H109": 72, "F110–H111–N56": 177, "Si62–N56–H111": 78}, "stiff_vibrations_per_cm": [1329, 1660, 3306], "bonded_neighbours_Å": {"N56": "H111 1.02, Si60 1.64, Si51 1.67", "Si62": "F104 1.57, F106 1.57, F103 1.58, N70 1.78", "F108": "H109 1.08", "H109": "F108 1.08, F110 1.22", "F110": "H109 1.22", "H111": "N56 1.02"}, "bader_charges_e": {"N56": -2.06, "Si62": 3.24, "F108": -0.81, "H109": 0.74, "F110": -0.8, "H111": 0.54}, "gap_eV": {"r²SCAN+rVV10": 4.1, "HSE06-D3(BJ)": 4.96}, "dipole_e_Å": -0.21, "other_bonds_since_the_reactants": "Si62–N70 formed"}, {"state": "the path's end", "is": "a minimum", "lengths_Å": {"Si62–F108": 1.73, "F110–H109": 0.96, "N56–H111": 1.01, "F108–H109": 1.55, "F110–H111": 2.03, "Si62–N56": 3.76}, "stiff_vibrations_per_cm": [3316, 3562], "bonded_neighbours_Å": {"N56": "H111 1.01, Si60 1.66, Si51 1.68", "Si62": "F104 1.60, F106 1.62, F103 1.63, F108 1.73, N70 1.88", "F108": "Si62 1.73", "H109": "F110 0.96", "F110": "H109 0.96", "H111": "N56 1.01"}, "bader_charges_e": {"N56": -2.03, "Si62": 3.26, "F108": -0.85, "H109": 0.77, "F110": -0.8, "H111": 0.5}, "gap_eV": {"r²SCAN+rVV10": 4.17, "HSE06-D3(BJ)": 5.04}, "dipole_e_Å": -0.33, "other_bonds_since_the_reactants": "Si62–N70 formed"}, {"state": "the surface after the step", "is": "a minimum", "lengths_Å": {"N56–H111": 1.02}, "stiff_vibrations_per_cm": [3445], "bonded_neighbours_Å": {"N56": "H111 1.02, Si60 1.69, Si51 1.72", "H111": "N56 1.02"}, "bader_charges_e": {"N56": -1.96, "H111": 0.43}, "gap_eV": {"r²SCAN+rVV10": 3.91, "HSE06-D3(BJ)": 4.49}, "band_edges_from_the_vacuum_eV": {"r²SCAN+rVV10": {"highest_filled": -4.67, "lowest_empty": -0.76}, "HSE06-D3(BJ)": {"highest_filled": -5.34, "lowest_empty": -0.84}}, "dipole_e_Å": 0.39}, {"state": "the first leaving gas", "is": "a molecule of HF", "lengths_Å": {"F110–H109": 0.92}, "stiff_vibrations_per_cm": [4047], "bonded_neighbours_Å": {"H109": "F110 0.92", "F110": "H109 0.92"}, "bader_charges_e": {"H109": 0.77, "F110": -0.77}, "homo_lumo_gap_eV": {"r²SCAN+rVV10": 9.72, "HSE06-D3(BJ)": 10.73}}, {"state": "the second leaving gas", "is": "a molecule of SiF₄", "lengths_Å": {"Si62–F108": 1.56}, "bonded_neighbours_Å": {"Si62": "F106 1.56, F104 1.56, F103 1.56, F108 1.56", "F108": "Si62 1.56"}, "bader_charges_e": {"Si62": 3.3}, "homo_lumo_gap_eV": {"r²SCAN+rVV10": 10.5, "HSE06-D3(BJ)": 11.51}}]}, "structures": {"about": "Positions in Å of the reacting groups and the atoms that hold them, with the vacuum along +z. The minima and saddles are r²SCAN+rVV10's. The slab is periodic in its plane, so two bonded atoms may be printed a cell apart.", "the path's start": "Si51 3.60 2.41 11.63; N56 4.47 1.16 12.33; Si60 3.67 -0.26 12.25; Si62 2.66 -0.28 15.18; N70 2.22 -0.15 13.49; F103 1.45 -0.40 16.17; F104 3.49 -1.59 15.40; F106 3.53 0.96 15.57; F108 6.78 1.32 15.81; H109 6.42 1.86 15.08; F110 6.10 2.57 13.85; H111 5.09 1.54 13.07", "the saddle": "Si51 3.60 2.42 11.62; N56 4.50 1.17 12.26; Si60 3.68 -0.25 12.29; Si62 2.62 -0.28 15.27; N70 2.26 -0.12 13.53; F103 1.24 -0.54 16.01; F104 3.38 -1.62 15.54; F106 3.08 1.05 15.96; F108 5.04 0.13 14.85; H109 5.49 1.10 14.73; F110 6.00 2.15 14.35; H111 5.08 1.50 13.04", "the path's end": "Si51 3.59 2.42 11.62; N56 4.51 1.16 12.24; Si60 3.65 -0.26 12.29; Si62 2.85 -0.27 15.30; N70 2.27 -0.12 13.52; F103 1.35 -0.58 15.86; F104 3.37 -1.75 15.63; F106 2.98 1.03 16.26; F108 4.46 0.13 14.81; H109 5.31 1.41 15.00; F110 5.85 2.16 14.77; H111 5.02 1.44 13.07"}, "notes_on_the_results": {"doubts": ["The path's start lies 0.94 eV above the adsorbed complex. No path up to it was converged, so a higher saddle may lie there.", "At the path's start N56–Si62 and F110–H111 parted already. No saddle was located for that, and one may lie higher.", "One of the potential's lowest adsorbed complexes reacted as DFT relaxed it, by this step or another, so there may be a way with no barrier.", "At the path's end what is to leave is still bonded to an overfull atom (Si62–N70). No sound way on from there was found, so a higher saddle may follow."]}, "run_times": ["r²SCAN+rVV10 relaxation in VASP, with the learned potential PET-MAD choosing the steps (103 atoms): 428 s on 16 vCPUs (AMD EPYC).", "r²SCAN+rVV10 single point in VASP, after a rough start in RPBE, 31 runs (103 to 111 atoms): 136 to 407 s each on 32 vCPUs (AMD EPYC, Intel Xeon).", "search for the lowest product with the learned potential PET-MAD and D3(BJ), 4 runs (105 to 111 atoms): 335 to 783 s each on 16 vCPUs (AMD EPYC).", "r²SCAN+rVV10 relaxation in VASP, with the learned potential PET-MAD choosing the steps, 34 runs (103 to 111 atoms): 170 to 2,986 s each on 32 vCPUs (AMD EPYC, Intel Xeon).", "r²SCAN+rVV10 relaxation of a molecule in VASP, with the learned potential PET-MAD choosing the steps, 4 runs (2 to 5 atoms): 65 to 136 s each on 8 vCPUs (AMD EPYC, Intel Xeon).", "r²SCAN+rVV10 single point of a molecule in VASP, after a rough start in RPBE, 4 runs (2 to 5 atoms): 82 to 141 s each on 8 vCPUs (AMD EPYC).", "relaxations with the learned potential PET-MAD and D3(BJ) (107 atoms): 754 s on 8 vCPUs (AMD EPYC).", "search for the step's paths with the learned potential PET-MAD and D3(BJ) (111 atoms): 6,557 s on 16 vCPUs (AMD EPYC).", "starts for a second search with the learned potential PET-MAD and D3(BJ) (111 atoms): 458 s on 8 vCPUs (AMD EPYC).", "searches for saddles and their ends with a learned potential, and not DFT (111 atoms): 136 s on one shared H100.", "r²SCAN+rVV10 search for saddles and their ends in VASP, with the learned potential PET-MAD choosing the steps, 2 runs (111 atoms): 2,158 to 37,256 s each on 32 vCPUs (AMD EPYC).", "first guesses at the step's saddles with the learned potential PET-MAD and D3(BJ) (109 atoms): 454 s on 16 vCPUs (AMD EPYC).", "relaxations with a learned potential, and not DFT (104 atoms): 22 s on one shared H100.", "checks of the proposed structures with the learned potential PET-MAD and D3(BJ) (109 atoms): 81 s on 8 vCPUs (AMD EPYC).", "rev-vdW-DF2 single point in VASP, after a rough start in RPBE, 7 runs (104 to 111 atoms): 138 to 177 s each on 16 vCPUs (AMD EPYC, Intel Xeon).", "RPBE single point in VASP, after a rough start in RPBE, 7 runs (104 to 111 atoms): 105 to 161 s each on 16 vCPUs (AMD EPYC, Intel Xeon).", "HSE06-D3(BJ) single point in VASP, after a rough start in RPBE, 7 runs (104 to 111 atoms): 145 to 852 s each on 32 vCPUs (AMD EPYC, Intel Xeon).", "rev-vdW-DF2 single point of a molecule in VASP, after a rough start in RPBE, 3 runs (2 to 5 atoms): 32 to 50 s each on 8 vCPUs (AMD EPYC).", "RPBE single point of a molecule in VASP, after a rough start in RPBE, 3 runs (2 to 5 atoms): 15 to 21 s each on 8 vCPUs (AMD EPYC).", "HSE06-D3(BJ) single point of a molecule in VASP, after a rough start in RPBE, 3 runs (2 to 5 atoms): 27 to 45 s each on 8 vCPUs (AMD EPYC).", "r²SCAN+rVV10 force constants by finite differences in VASP, 6 runs (104 to 111 atoms): 1,501 to 5,804 s each on 32 vCPUs (AMD EPYC, Intel Xeon).", "r²SCAN+rVV10 force constants by finite differences in VASP, 3 runs (2 to 5 atoms): 263 to 644 s each on 8 vCPUs (AMD EPYC).", "search for adsorbed complexes with the learned potential PET-MAD and D3(BJ), 3 runs (111 atoms): 900 to 1,648 s each on 16 vCPUs (AMD EPYC)."]}